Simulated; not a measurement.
{"formula": "SrMgF4", "space_group": "Cmc2_1", "property": "doping limits", "method": {"name": "r²SCAN supercells of the charged native defects, at one k-point, corrected for their size, and set against HSE06's band edges", "program": "VASP 6.6.1, with our DFT code for the band edges and the permittivity, and pydefect 0.10.1 for the correction", "known_error": "Where two crystals' limits differed by 0.75 eV or more, the one with the lower value had reached the higher measured carrier density in 26 of 26 p-type pairs, mostly against three oxides, and 36 of 47 n-type ones, and in wide gaps the limits can be too hopeful by 0.7 eV or more."}, "notes": ["The limits are from vacancies of Sr, Mg and F; interstitial Sr, Mg and F; the antisites F on Sr, F on Mg, Sr on F and Mg on F. Of the sites of F, only three were calculated. Net charges are in brackets, with any spin. With its electrons paired, each is taken at its usual charges, or, if it has none, at growing charges of both signs, up to one that is too great for it, and beyond 4 only as far as its ions' full charges lead. Unpaired electrons are tried where one of those states has a level for them. A listed state needn't be the defect's stable one anywhere in the gap, and at a high charge may include carriers that the host traps beside it. The supercell has 72 atoms, and its images lie 10.9 Å apart. There, at one mean-value k-point, away from Γ, VASP relaxed 88 defect structures with PBEsol, and then, with r²SCAN, each defect's best at each charge that it held. A relaxation stops, often at its first step in the second functional, once it is predicted to gain under 4 meV more in the first or 8 meV in the second, and that gain is counted. One that runs out of steps may have up to 50 meV left. The size correction (after Kumagai and Oba) uses a static permittivity of 6.8 to 16.4 by axis.", "A limit is the Fermi level at which the first of these native defects costs nothing, and says nothing of whether a dopant dissolves or is shallow. The growth may be as rich in F as the element is at 0 K, and isn't limited by the hot gas.", "The remaining notes are on the crystal's structure and ground state.", "The gap of a halide in r²SCAN is typically 25 to 35% too narrow, by our tests."], "caution": "Some of these results are doubtful; see the notes after them.", "values": {"host_band_gap_eV": 9.12, "p_type_limit_above_valence_band_eV": null, "n_type_limit_below_conduction_band_eV": 0.59, "growth_for_these_limits": "the best for each doping", "are_only_lower_bounds": true}, "structure": {"cell": {"a": 3.942, "b": 14.403, "c": 5.61}, "sites": [["Sr", "4a", 0, 0.1578, 0], ["Mg", "4a", 0, 0.4156, 0.0532], ["F", "4a", 0, 0.0844, 0.5743], ["F", "4a", 0, 0.2984, 0.2457], ["F", "4a", 0, 0.3384, 0.7684], ["F", "4a", 0, 0.4659, 0.3888]], "relaxed_in": "r²SCAN", "starting_structure": "a measured one from the Crystallography Open Database"}, "ground_state": {"method": "r²SCAN", "program": "our DFT code", "energy_above_hull_meV_per_atom": 18, "magnetic_order": "none"}, "notes_on_the_results": {"notes": ["Aligned by the mean electrostatic potential, HSE06's valence-band top lies 1.08 eV below r²SCAN's, and its conduction-band bottom 0.30 eV above r²SCAN's, whose gap is 7.75 eV with the supercell's settings. The chemical potentials are bounded by the crystal's competing phases, calculated in our DFT code with r²SCAN at 0 K. Any lower form of its own formula is ignored. These energies put the crystal 18 meV per atom above its competing phases of other formulas, which is within the functional's error, so it is taken as level with them, which narrows the chemical potentials' range or fixes them.", "p-type limit: not settled, since the whole cell rearranged around one form of F on Mg (3+) and F on Mg (4+), which might pin first. The structures that did settle put it at 0.62 eV or more, counted from the valence-band top into the gap. With the Fermi level at that value, the F vacancy (+) costs nothing. This is with chemical potentials, counted from the elements at 0 K, of −12.72 eV for Sr, −11.51 eV for Mg and 0.00 eV for F, in equilibrium with F₂, solid MgF₂ from the Materials Project and solid SrF₂ from the Materials Project.", "In that growth, with the Fermi level at the valence-band top, the formation energies, in the order in which the donors would pin it, are −0.62 eV for the F vacancy (+), −1.04 eV for interstitial Mg (2+), −0.51 eV for interstitial F (+), −0.44 eV for Mg on F (3+), 0.13 eV for F on Mg (2+, spin 1/2), 0.58 eV for Sr on F (3+), 0.20 eV for F on Mg (+, spin 1), 0.70 eV for interstitial Sr (2+), 1.42 eV for Sr on F (4+, spin 1/2), 2.08 eV for F on Mg (3+), 6.03 eV for Mg on F (2+, spin 1/2), 7.69 eV for Sr on F (2+, spin 1/2), 12.81 eV for Mg on F (+) and 14.89 eV for Sr on F (+). Where a defect costs more at a greater charge, by these energies it never takes that charge with the Fermi level in the gap. Around the F vacancy (+), one F atom nearby moves 1.3 Å, to lie between two empty sites, and then has 2 Mg at 2.08 to 2.26 Å, 2 Sr at 2.49 Å and 1 F at 2.50 Å, while one other F atom moves 0.8 Å towards the site.", "n-type limit: 0.59 eV, counted from the conduction-band bottom into the gap. With the Fermi level there, the Sr vacancy (2−) costs nothing. This is with chemical potentials, counted from the elements at 0 K, of −1.22 eV for Sr, 0.00 eV for Mg and −5.75 eV for F, in equilibrium with elemental Mg, solid MgF₂ from the Materials Project and solid SrF₂ from the Materials Project.", "In that growth, with the Fermi level at the conduction-band bottom, the formation energies, in the order in which the acceptors would pin it, are −1.18 eV for the Sr vacancy (2−), −0.67 eV for the Mg vacancy (2−), −0.79 eV for F on Sr (3−), −0.23 eV for interstitial F (−), −0.46 eV for F on Mg (3−), 0.11 eV for the F vacancy (−), 5.04 eV for F on Sr (2−, spin 1/2), 5.30 eV for F on Mg (2−, spin 1/2), 4.49 eV for Mg on F (−), 6.35 eV for the Mg vacancy (−, spin 1/2), 6.46 eV for Sr on F (−), 7.15 eV for the Sr vacancy (−, spin 1/2), 11.71 eV for F on Mg (−) and 11.79 eV for F on Sr (−). For Sr on F (3−), a lower form of Mg on F (−) and Mg on F (3−) there is only a rough estimate from PBEsol, by which each would pin the Fermi level later. Around the Sr vacancy (2−), its 9 nearest F (at first 2.45 to 2.91 Å away) move by up to 0.3 Å outwards.", "HSE06 often falls short in a gap this wide. DD-RSH-CAM, a hybrid whose exact exchange follows the crystal's screening in r²SCAN, puts the band edges 13.4 eV apart, by our DFT code and without spin–orbit coupling. With its edges in place of HSE06's, the same defects would give an n-type limit of 1.65 eV. That can't be trusted across so large a difference, but the limits from HSE06 are probably too hopeful.", "F on Sr (+) and Mg on F (4+) are left out, since each doesn't hold that charge here, and takes electrons from the valence band or from distant atoms. Whether a defect holds a charge was tested only in PBEsol or r²SCAN, so a state that is left out might be held with the Fermi level between r²SCAN's band edge and HSE06's. A hole or an electron in a wide orbital that is made of a band's own states is taken to move with that band's edge from r²SCAN to HSE06. The formation energies above include that change, which is 2.15 eV for F on Mg (3+), 1.08 eV for Sr on F (4+, spin 1/2) and 1.08 eV for the Sr vacancy (−, spin 1/2).", "Another form of this crystal is 2 meV per atom lower, so this one may be unstable to a distortion that this supercell can't hold."]}, "run_times": {"this_property": ["Our DFT code, r²SCAN single point (12 atoms, 60 k-points): 10 s on 4 vCPUs (AMD EPYC).", "Our DFT code, HSE06 single point with band energies (12 atoms, 36 k-points, bands at 3 k-points): 34 s on 16 vCPUs (AMD EPYC).", "Our DFT code, r²SCAN single point with band energies (12 atoms, 144 k-points, bands at 4 k-points): 12 s on 4 vCPUs (AMD EPYC).", "Our DFT code, r²SCAN DFPT Γ-point phonons, permittivity and Born charges with their ground state (12 atoms, 60 k-points, further k-points of its own for the field's response): 22 s on 16 vCPUs (AMD EPYC).", "pydefect, finite-size charge corrections, 117 runs: 1 to 4 s each on 4 vCPUs, summing to 4.3 min.", "Our DFT code, r²SCAN DFPT permittivity and Born charges with their ground state (12 atoms, 60 k-points, further k-points of its own for the field's response): 14 s on 4 vCPUs (AMD EPYC 9R14).", "Our DFT code, RPA@r²SCAN dielectric matrix at one q-point with its ground state (12 atoms, 6 k-points, 664 empty bands, 150 eV screening cutoff): 21 s on 16 vCPUs (AMD EPYC).", "Our DFT code, DD-RSH-CAM single point (12 atoms, 36 k-points): 23 s on 16 vCPUs (AMD EPYC).", "Our DFT code, DD-RSH-CAM's screened stand-in single point with band energies (12 atoms, 36 k-points, bands at 3 k-points): 32 s on 16 vCPUs (AMD EPYC).", "Its runs, timed or not, include those on the perfect crystal, and any on an element, but not those behind its hull of competing phases."]}}